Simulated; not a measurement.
{"formula": "CdO", "space_group": "P4_2/mnm", "property": "effective masses", "method": {"name": "r²SCAN without spin–orbit coupling or phonons, as the bare bands' conductivity masses, averaged over each edge's carriers at 300 K", "program": "The DFT code and BoltzTraP2 26.3.1"}, "notes": ["A carrier's mass is the harmonic mean over directions.", "The distance to the next band is the least at one k-point, among the states within 0.1 eV of the edge.", "A density-of-states mass gives the effective density of states at 300 K, and can lie under the conductivity mass where a band isn't parabolic.", "The remaining notes are on the crystal's structure and ground state.", "The gap of an oxide of Zn, Cd, In or tetravalent Sn in r²SCAN is often half the real one."], "caution": "Some of these results are doubtful; see the notes after them.", "structure": {"cell": {"a": 6.09, "c": 3.662}, "sites": [["Cd", "4f", 0.1869, 0.1869, 0], ["O", "4g", 0.1794, 0.8206, 0]], "relaxed_in": "r²SCAN", "starting_structure": "a calculated one from the Alexandria database"}, "values": {"electron_mass_mₑ": 0.087, "electron_masses_by_direction_mₑ": {"in the ab plane": 0.11, "along c": 0.06}, "electron_density_of_states_mass_mₑ": 0.078, "effective_density_of_conduction_states_at_300_K_per_cm3": 5.4e+17, "conduction_bottom_at": "Γ", "distance_to_the_next_conduction_band_eV": 4.18, "hole_mass_mₑ": 0.69, "hole_masses_by_direction_mₑ": {"in the ab plane": 2.1, "along c": 0.29}, "hole_density_of_states_mass_mₑ": 1.1, "effective_density_of_valence_states_at_300_K_per_cm3": 3e+19, "valence_top_at": "Γ", "distance_to_the_next_valence_band_eV": 0.11}, "measured": ["Measured on CdO (Fm-3m): electron mass 0.3 m_e.", "Measured on CdO (Fm-3m): electron mass 0.2 m_e (300 K).", "Measured on CdO (Fm-3m): electron mass 0.14 m_e."], "ground_state": {"method": "r²SCAN", "program": "dft", "energy_above_hull_meV_per_atom": 107, "magnetic_order": "none"}, "notes_on_the_results": {"notes": ["The gap of these bands, 0.17 eV, is well under HSE06's with spin–orbit coupling, 1.11, so a light band's mass is probably too light.", "The remaining notes are on the crystal's structure and ground state.", "The crystal lies 107 meV per atom above another structure of this formula, a measured one (COD 9006671) in space group Fm-3m."], "on_the_method": {"known_error": "These bands' gap is far from HSE06's, which our tests don't cover, and a light band's mass can then be off by a factor of two or more."}}, "run_times": {"this_property": ["r²SCAN single point with band energies, 4 runs (8 atoms, 160 k-points): from 6 s (bands at 54 k-points) to 11 s (bands at 80 k-points) on 4 vCPUs (AMD EPYC), summing to 37 s.", "r²SCAN single point with band energies, 2 runs (8 atoms, 160 k-points, bands at 320 k-points): 7 s each on 16 vCPUs (AMD EPYC).", "BoltzTraP2, band interpolation and Boltzmann transport (8 atoms, 5 bands, 223 irreducible k-points): 11 s on 4 vCPUs (AMD EPYC).", "Together these used 6.9 vCPU-minutes."]}}